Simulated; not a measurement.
{"fragment": "SiI3", "formula": "SiI3", "face": "Cu(111)", "about": "Part of a network of reactions for the thermal atomic layer deposition of Cu on itself. The slab was cut from the crystal at rev-vdW-DF2's lattice (a = 3.608 Å), and is 6.2 Å thick, with its lowest 50% of atoms held. In rev-vdW-DF2's tests of this slab with Cl, CO and an adatom, a finer k-mesh than the energies' moved an energy of adsorption by up to 0.02 eV (1.4%), a wider cell (where the site was the same) by 0.03 eV (2.2%), and more held layers by 0.04 eV (3.0%), where the percentages are of those energies' mean size.", "method": "Plane-wave PAW DFT. rev-vdW-DF2 made the structures and vibrations, from starts that learned potentials proposed, and r²SCAN+rVV10, optB88-vdW and RPBE are single points on those structures. optB88-vdW is close kin to rev-vdW-DF2, so their agreement shows little, and RPBE has no dispersion, so it binds large fragments too weakly. A star marks what is adsorbed. Each fragment is alone in its cell on a clean face, where a film that grows is crowded and rough. Energies are electronic, with no zero-point energy unless they say so. The slab is Cu64, with its lowest 32 atoms held, in a cell of 0.90 nm² by 22.5 Å, with a dipole correction. Its k-mesh is 2×2 shifted for structures and 4×4 shifted for energies, which are extrapolated from a Gaussian smearing of 0.2 eV. Each energy had a search for lower electronic states. rev-vdW-DF2's also tested for a magnet, and the other methods have spin only where it found one. Free molecules and solids were relaxed in rev-vdW-DF2 too, in cells and meshes of their own, and each method has one cutoff for them and the slab. Atoms count as bonded within 1.22 times the sum of their covalent radii plus 0.1 Å, and hollows of different stacking aren't told apart. Wavenumbers are with the slab held still, so by the reduced mass the stretch of a bond to one of its atoms is too low, by up to about half where that atom is much the lighter.", "search": "The learned potential PET-MAD relaxed 112 starts, which were made by docking it at random sites. It then tried 64 changes to the lowest. Another learned potential relaxed 144 more starts. DFT relaxed 6 of the proposed structures.", "known_errors": ["Against 9 binding energies of H, O and small molecules on Ru, Rh and Ir, derived from measurements, the mean absolute error was 0.33 eV (29% of the mean size) in rev-vdW-DF2, 0.49 (43%) in r²SCAN+rVV10, 0.33 (29%) in optB88-vdW and 0.29 (25%) in RPBE. In rev-vdW-DF2, all of them were too strong. RPBE's error is mostly that of NH₃ and two alkanes, which it binds too weakly or not at all. In rev-vdW-DF2, 7 differences between them of over 0.2 eV (0.61 on average) were 25% off, and 100% had the right sign. So rev-vdW-DF2 missed our pass mark (0.2 eV and 25%, with differences under 50% off and 85% right in sign). Trends between faces are barely tested. No measured case had a halogen, a precursor or a large ligand, or was on Mo or a compound.", "A random 75 early fragments were searched again, about three times as hard and from another seed. In rev-vdW-DF2 that found a state over 0.1 eV lower (3% of a mean formation energy) in 6 of them, by at most 0.8 eV. The larger ones among them had had about 50 to 65 starts on PET-MAD, where later ones have 112."], "first_starts_that_became_something_else_on_PET-MAD": {"SiI* + 2 I*": 59, "3 I* + Si*": 39}, "formation_energy_eV": {"reaction": "3 HI(g) + SiH4(g) → SiI3* + 3.5 H2(g)", "rev-vdW-DF2": -3.72, "r²SCAN+rVV10": -4.09, "optB88-vdW": -3.78, "RPBE": -2.04, "range": "2.05 eV, 60% of their mean size (0.37 eV without RPBE)", "signs": "agree"}, "in_rev-vdW-DF2": {"bonded": "I to 1 Cu (×3); Si to 3 Cu", "bonds_to_the_slab_Å": {"I1–Cu(s)": [2.83], "Si2–Cu(s)": [2.41, 2.42, 2.47], "I3–Cu(s)": [2.83], "I4–Cu(s)": [2.84]}, "own_bonds_Å": {"I1–Si2": 2.66, "Si2–I3": 2.66, "Si2–I4": 2.66}, "bader_charge_e": -0.16, "bader_charges_e": {"I1": -0.29, "Si2": 0.72, "I3": -0.3, "I4": -0.29}, "work_function_eV": {"clean": 5.02, "with_it": 4.77}, "d_band_centre_of_the_bonded_atoms_when_clean_eV": -2.44, "largest_move_of_a_slab_atom_Å": 0.11, "wavenumbers_cm-1": "10 20 23 31 32 35 41 42 89 226 233 273", "poses_and_their_eV_above_it_on_the_structures_mesh": [["I to 1 Cu (×3); Si to 3 Cu", 0.0], ["I to 2 Cu (×3)", 0.37], ["I to 3 Cu (×3)", 0.44]], "structure_Å": "I1 0.00 0.00 2.88; Si2 0.00 2.46 1.87; I3 -2.13 3.68 2.90; I4 2.13 3.67 2.89; Cu(s) 0.06 -0.55 0.11; Cu(s) -1.22 1.67 -0.07; Cu(s) 1.34 1.68 -0.06; Cu(s) 0.07 3.90 -0.07; Cu(s) -2.51 3.90 0.11; Cu(s) 2.63 3.90 0.11"}, "doubts": ["Some of these results are doubtful; see the notes after them."], "notes_on_the_results": {"doubts": ["In DFT 2 of its 6 starts didn't stay whole, and the lowest of those became SiI* + 2 I*, so this minimum may be a high and short-lived one, whose energy is no guide to how strongly the face binds it."]}, "run_times": ["a search for a fragment's poses with the learned potential PET-MAD (68 atoms): 480 s on 16 vCPUs (AMD EPYC).", "relaxations with a learned potential, and not DFT (68 atoms): 18 s on one shared H100.", "rev-vdW-DF2 relaxation of a slab, 7 runs (64 to 68 atoms): 33 to 206 s each on 16 vCPUs (AMD EPYC, Intel Xeon).", "rev-vdW-DF2 single point on a slab, with a search for lower electronic states, 3 runs (64 to 68 atoms): 61 to 565 s each on 16 vCPUs (AMD EPYC, Intel Xeon).", "r²SCAN+rVV10 single point on a slab, with a search for lower electronic states, 2 runs (64 to 68 atoms): 156 to 814 s each on 16 vCPUs (AMD EPYC, Intel Xeon).", "optB88-vdW single point on a slab, with a search for lower electronic states, 2 runs (64 to 68 atoms): 51 to 119 s each on 16 vCPUs (AMD EPYC, Intel Xeon).", "RPBE single point on a slab, with a search for lower electronic states, 2 runs (64 to 68 atoms): 42 to 45 s each on 16 vCPUs (AMD EPYC).", "rev-vdW-DF2 force constants of an adsorbate by finite differences in the DFT code (68 atoms): 362 s on 16 vCPUs (AMD EPYC)."]}